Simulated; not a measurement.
{"formula": "Dy2AuAl6Si4", "space_group": "R-3m", "property": "surface energy and work function", "of": {"face": "(1 0 -1 4)", "termination": "Si, with DyAl2 at 0.68 Å beneath it as cut"}, "method": {"name": "r²SCAN on a slab", "program": "our DFT code", "known_error": "In our r²SCAN tests, work functions were 0.2 eV too low on average and up to 0.7 (37 faces of 16 crystals), and five elements' mean surface energies within 21% of measurement; compounds' are untested."}, "notes": ["The surface stress is rough: in our test on one face of a metal, it went from 0.8 to 1.9 N/m with the mesh and the thickness.", "The slab is bare and stoichiometric. A learned potential (PET-OMat) chose its cut and starting positions, from which r²SCAN relaxed it. A reconstruction may have been missed, and no other thickness was tried.", "The values leave out spin–orbit coupling.", "The remaining notes are on the crystal's structure and ground state.", "Dy is calculated as trivalent, with its 4f electrons held in the core, so their moment and levels are left out. Its PAW file is pslibrary's, regenerated with an added f projector that was set by agreement with VASP.", "The ground state's values with spin–orbit coupling are our DFT code's without it, plus the changes that VASP finds in r²SCAN, since our DFT code can't add it with our PAW files that hold 4f electrons in the core."], "caution": "Some of these results are doubtful; see the notes after them.", "structure": {"cell": {"a": 4.179, "c": 50.357}, "sites": [["Dy", "6c", 0, 0, 0.4343], ["Au", "3a", 0, 0, 0], ["Al", "6c", 0, 0, 0.0516], ["Al", "6c", 0, 0, 0.1852], ["Al", "6c", 0, 0, 0.317], ["Si", "6c", 0, 0, 0.1352], ["Si", "6c", 0, 0, 0.2661]], "relaxed_in": "r²SCAN", "starting_structure": "a measured one from the Crystallography Open Database", "slab": {"atoms": 39, "thickness_A": 10.4, "surface_cell": {"a": 4.18, "b": 17.47, "gamma": 90.0}}}, "values": {"surface_energy_J_per_m2": 1.1, "work_function_eV": 4.13, "tensile_surface_stress_averaged_over_directions_N_per_m": 1.4, "outer_atoms_move_out_from_slab_middle_A": {"Si": -0.06}}, "ground_state": {"method": "r²SCAN", "program": "our DFT code", "energy_above_hull_meV_per_atom": 0, "magnetic_order_without_4f_moments": "none"}, "notes_on_the_results": {"notes": ["Relaxing forms new Al–Si bonds of 2.61 Å in place of severed ones.", "It moves Al atoms by up to 2.2 Å, so the values are of a face that has rearranged, and may no longer end as it was cut.", "The cut breaks 8.2 Al–Si (2.50 to 2.54 Å), 8.2 Dy–Al (3.38 to 3.47 Å), 5.5 Dy–Si (2.95 to 2.96 Å), 2.7 Al–Al (2.92 Å) and 2.7 Au–Al (2.55 Å) bonds per nm², besides 5.5 Al–Al (3.00 to 3.05 Å) contacts, for the two new faces together."]}, "run_times": {"this_property": ["The learned potential PET-OMat, first guess at the structure, which DFT may not use (13 atoms): 8 s on 4 vCPUs (Intel Xeon).", "The learned potential PET-OMat, screening and relaxations of candidate slabs, 5 runs: from 24 s (at most 112 atoms, 1 face) to 5.5 min (at most 112 atoms, 13 faces) on 16 vCPUs, summing to 11 min.", "Our DFT code, r²SCAN relaxation in a fixed cell, 3 runs (cell with vacuum): from 10 s (13 atoms, 81 k-points, 5 steps) to 64 s (39 atoms, 27 k-points, 8 steps) on 16 vCPUs (AMD EPYC), summing to 2.0 min.", "Our DFT code, r²SCAN single point (13 atoms, 169 k-points, cell with vacuum): 19 s on 4 vCPUs (AMD EPYC).", "Our DFT code, r²SCAN single point, 5 runs: from 14 s (13 atoms, 676 k-points) to 52 s (39 atoms, 52 k-points, cell with vacuum) on 16 vCPUs (AMD EPYC), summing to 2.8 min.", "Together these used 4.2 vCPU-hours.", "These runs were for 3 cuts of its faces together."]}}